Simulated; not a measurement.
{"formula": "Fe4Co5", "space_group": "I4/mmm", "property": "magnetic moments under pressure", "method": {"name": "r²SCAN, from cells of slightly less and more volume with the shape and atoms relaxed, at 0 K", "program": "dft", "known_error": "In our tests of r²SCAN on three strongly magnetic metals, the net moment's fall with pressure was within 12% of the measured one in two of them, but three times too small in YFe₂, and in 29 crystals whose d ln m/d ln V was 1 or more, another meta-GGA found no magnetic order in half, and typically differed by a factor of two in the rest."}, "notes": ["The remaining notes are on the crystal's structure and ground state.", "r²SCAN puts the magnetic metals Cr, Fe and Co too low in energy beside many of their compounds, so one that has been made can seem unstable, most of all where that element is among its competing phases.", "r²SCAN can give a metal moments that are too large, or that the real one lacks, and can choose the wrong order."], "structure": {"cell": {"a": 8.501, "c": 2.83}, "sites": [["Fe", "8h", 0.335, 0.335, 0], ["Co", "2a", 0, 0, 0], ["Co", "8i", 0.3333, 0, 0]], "relaxed_in": "r²SCAN", "starting_structure": "a calculated one from the Alexandria database"}, "values": {"log_moment_slope_with_log_volume": 0.35, "hydrostatic_bulk_modulus_GPa": 201}, "ground_state": {"method": "r²SCAN", "program": "dft", "energy_above_hull_meV_per_atom": 51, "magnetic_order": "ferromagnetic"}, "notes_on_the_results": {"notes": ["With 2% less and more volume (steps of 0.02 in ln V), and the shape and atoms relaxed, in the same magnetic order, the pressure changes by +4.22 and −3.80 GPa, which is a bulk modulus of 201 GPa. Each 1% of volume changes a by 0.33% and c by 0.33%.", "The integral of the spin density's size, which is 2.58 μB per atom, changes by −0.69% when squeezed and by +0.71% when stretched, so d ln m/d ln V is 0.35. The net moment changes by −0.085 and +0.095 μB per formula unit."]}, "run_times": {"this_property": ["r²SCAN relaxation in a fixed cell, 5 runs (9 atoms, 768 k-points, spin-polarised): from 14 s (2 steps) to 21 s (3 steps) on 16 vCPUs (AMD EPYC), summing to 85 s."]}}